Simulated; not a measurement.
{"formula": "Zr2AuGa", "space_group": "P4/mmm", "property": "relaxed structure and formation energy", "method": {"name": "r²SCAN", "program": "our DFT code", "known_error": "On alloys and other crystals with few anions or none in our tests, it missed measured formation enthalpies by 0.05 eV per atom and volumes by 1.5% on average. Its competing phases and elements may have used any of our builds. Put on one zero, their energies agreed within 0.13 meV per atom in nine of ten, but about one magnetic run in fifty ended in another state."}, "notes": ["A learned potential took the relaxation's first steps, and DFT finished it. No distortion of lower symmetry was looked for, except any that an order of spins or orbitals brings, so the crystal may be unstable against one.", "The values with spin–orbit coupling rest on a further run, with no atom moved and the spins started along c. All the others leave it out. In our tests on six compounds, our DFT code and VASP differed by 0.01 eV per atom on average in the coupling's effect on the formation energy.", "The hull is built from a list of measured and predicted phases of these elements, in the same method. Most of those were relaxed by a learned potential and then loosely by DFT, which in a few left the potential's cell as it was.", "In our tests the cohesive energies of 22 transition metals missed by 0.4 eV per atom on average, and a compound carries its elements' errors in proportion.", "The states at the Fermi level are averaged over about 0.1 eV.", "The formation energy is relative to ω-Zr (lower in r²SCAN than its usual form), fcc Au and α-Ga.", "Our list of phases has no other structure of this formula, so none was compared."], "caution": "Some of these results are doubtful; see the notes after them.", "structure": {"cell": {"a": 4.322, "c": 4.092}, "sites": [["Zr", "2e", 0, 0.5, 0.5], ["Au", "1a", 0, 0, 0], ["Ga", "1c", 0.5, 0.5, 0]], "relaxed_in": "r²SCAN", "before_relaxation": {"source": "a calculated one from the Alexandria database", "space_group": "P4/mmm", "cell": {"a": 4.332, "c": 4.142}, "sites": [["Zr", "2e", 0, 0.5, 0.5], ["Au", "1a", 0, 0, 0], ["Ga", "1c", 0.5, 0.5, 0]]}}, "values": {"formation_energy_eV_per_atom": -0.54, "energy_above_hull_meV_per_atom": 122, "cohesive_energy_eV_per_atom": 4.95, "band_gap_eV": 0.0, "states_at_fermi_level_per_eV_per_atom": 0.93, "unenhanced_sommerfeld_coefficient_mJ_per_K2_per_mol_of_atoms": 2.18, "density_g_per_cm3": 9.76, "volume_Å3_per_atom": 19.11, "magnetic_order": "ferromagnetic", "kind_of_order_is_decided_in_this_method": false, "net_moment_μB_per_formula_unit": 0.45, "formation_energy_with_spin_orbit_eV_per_atom": -0.565, "band_gap_with_spin_orbit_eV": 0.0, "dimensions_of_bonding": 3, "is_polar": false, "nearest_neighbours_Å": {"Zr–Au": 2.98, "Zr–Ga": 2.98}, "neighbours": {"Zr": "4 Au at 2.98 Å, 4 Ga at 2.98 Å and 4 Zr at 3.06 Å [cuboctahedron]", "Au": "8 Zr at 2.98 Å and 4 Ga at 3.06 Å [cuboctahedron]", "Ga": "8 Zr at 2.98 Å and 4 Au at 3.06 Å [cuboctahedron]"}, "lowest_mixture_of_other_formulas": [{"formula": "ZrAu", "space_group": "P4/nmm", "share_of_atoms": 0.5, "formation_energy_eV_per_atom": -0.599, "structure_is_by_analogy": true}, {"formula": "ZrGa", "space_group": "I4_1/amd", "share_of_atoms": 0.5, "formation_energy_eV_per_atom": -0.724, "structure_is_from": "the Materials Project"}], "energy_above_that_mixture_meV_per_atom": 122}, "notes_on_the_results": {"notes": ["The magnetic order is undecided, since the lowest states are too close to rank with confidence. DFT often gives a metal weak moments that the real one lacks, so this one's may not be real.", "Its states at the Fermi level have no value with spin–orbit coupling, since the ground state and the further runs with it and without it don't all have the same net moment, which may or may not be the coupling's doing.", "The moments vanish in a run with spin–orbit coupling, so the magnetic order that is given may exist only without it."]}, "run_times": {"relaxation_and_ground_state": ["The learned potential PET-MAD, first guess at the structure, which DFT may not use (4 atoms): 11 s on 4 vCPUs (Intel Xeon).", "Our DFT code, r²SCAN single point, 8 runs: from 7 s (4 atoms, 384 k-points, light settings) to 34 s (8 atoms, 192 k-points, spin-polarised, light settings) on 4 vCPUs (Intel Xeon), summing to 2.9 min.", "Our DFT code, r²SCAN single point, 2 runs (8 atoms, 1,352 k-points, spin-polarised): 13 to 34 s each on 16 vCPUs.", "Our DFT code, r²SCAN relaxation, 2 runs (4 atoms, 490 k-points, spin-polarised): 20 s (5 steps) and 29 s (6 steps) on 4 vCPUs (Intel Xeon).", "Our DFT code, r²SCAN relaxation, 4 runs: from 7 s (8 atoms, 1,352 k-points, 5 steps) to 29 s (4 atoms, 2,704 k-points, spin-polarised, 6 steps) on 16 vCPUs, summing to 57 s.", "Our DFT code, r²SCAN single point with band energies (4 atoms, 2,704 k-points, bands at 262 k-points, spin-polarised): 28 s on 16 vCPUs (Intel Xeon).", "Our DFT code, r²SCAN single point with density of states (4 atoms, 2,000 k-points, spin-polarised): 24 s on 16 vCPUs (Intel Xeon).", "Our DFT code, r²SCAN+SOC single point with density of states, 2 runs (4 atoms, 2,000 k-points): 16 to 36 s each on 16 vCPUs.", "Our DFT code, r²SCAN+SOC single point with density of states (4 atoms, 2,000 k-points): 2.6 min on 16 vCPUs (AMD EPYC).", "Together these used 1.9 vCPU-hours."]}}